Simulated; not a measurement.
{"material": "amorphous Co₆₈Si₂₀B₁₂", "nominal_atomic_percent": {"B": 12.0, "Co": 68.0, "Si": 20.0}, "how_its_cells_were_made": "The learned potential PET-OMat-S 1.0 cooled 4 melts of about 100 atoms (starting temperature 2200 to 2600 K) at 61 to 73 K/ps, with its pressure corrected to DFT's, to 45% of their starting temperature, and then to 300 K in a few ps. VASP, in r²SCAN at one k-point, with collinear spin from a ferromagnetic start, then relaxed each glass's atoms and volume at 0 K. So fast a quench leaves more disorder than a real glass has, and the composition may really crystallise or unmix.", "cell": "Number 4 of 4. One cell's values scatter about the glass's.", "atoms_in_the_cell": {"B": 12, "Co": 68, "Si": 20}, "structure": {"method": "A learned potential's quench, relaxed in r²SCAN by VASP.", "cubic_cell_side_angstrom": 10.09, "positions_angstrom": {"B": [[2.31, 0.65, 1.25], [6.87, 2.84, 3.53], [1.4, 0.06, 4.12], [7.87, 6.05, 3.12], [3.6, 9.59, 1.46], [7.69, 1.29, 6.4], [5.39, 3.52, 7.9], [3.42, 3.08, 9.96], [5.16, 7.09, 6.11], [4.49, 9.91, 4.49], [8.62, 8.02, 8.38], [8.67, 4.77, 2.05]], "Co": [[6.57, 4.52, 2.19], [4.31, 4.0, 1.69], [7.77, 4.3, 0.1], [1.35, 5.84, 8.5], [9.52, 0.5, 5.87], [4.02, 1.04, 0.12], [7.31, 0.44, 4.28], [5.52, 5.88, 0.41], [4.81, 7.08, 8.16], [8.07, 0.45, 1.8], [9.28, 3.08, 6.16], [9.93, 7.7, 6.96], [5.79, 8.4, 4.69], [0.19, 7.74, 9.5], [3.18, 1.03, 5.7], [0.59, 1.37, 2.2], [2.73, 3.85, 5.91], [6.51, 6.1, 4.59], [9.52, 10.02, 3.53], [5.35, 4.99, 6.51], [0.38, 3.84, 2.48], [7.87, 1.98, 9.84], [2.48, 2.65, 1.67], [2.75, 8.76, 4.68], [8.91, 6.47, 5.11], [1.6, 9.08, 2.37], [8.33, 4.3, 4.02], [7.83, 8.09, 3.29], [1.27, 1.85, 7.05], [1.44, 6.88, 1.19], [9.55, 8.28, 1.68], [1.17, 2.04, 4.56], [5.85, 6.97, 2.52], [3.13, 0.66, 3.16], [8.69, 5.98, 8.59], [9.85, 3.64, 8.66], [5.63, 9.85, 2.51], [6.25, 0.29, 10.06], [4.05, 6.36, 4.52], [1.66, 1.7, 9.6], [7.48, 3.51, 7.92], [1.48, 6.28, 5.58], [0.44, 9.79, 8.29], [7.99, 6.47, 1.14], [3.67, 6.21, 1.88], [5.24, 1.68, 4.0], [8.5, 9.59, 9.73], [3.72, 2.32, 8.01], [4.79, 8.34, 0.44], [3.93, 4.75, 8.69], [6.07, 2.0, 1.76], [8.3, 2.74, 2.08], [5.09, 4.18, 4.01], [5.58, 3.11, 9.85], [3.98, 8.29, 2.87], [2.38, 9.1, 9.98], [6.86, 2.82, 5.51], [6.19, 1.56, 7.99], [7.77, 9.65, 7.47], [2.22, 7.99, 7.83], [9.97, 6.17, 3.03], [2.09, 4.61, 0.47], [7.08, 7.15, 6.83], [5.72, 0.44, 6.07], [6.91, 7.7, 9.23], [4.04, 8.82, 6.53], [2.38, 4.76, 3.32], [0.31, 8.23, 4.52]], "Si": [[8.98, 2.1, 4.13], [1.41, 9.5, 6.27], [3.19, 6.78, 9.73], [7.06, 8.55, 1.19], [9.16, 1.5, 8.01], [3.29, 6.08, 6.84], [1.97, 3.68, 8.23], [0.38, 9.97, 0.51], [7.68, 4.92, 6.18], [9.96, 5.41, 0.36], [5.57, 9.24, 8.15], [3.27, 2.78, 3.86], [4.72, 2.72, 6.02], [0.53, 4.36, 4.74], [9.99, 5.21, 6.88], [2.02, 7.03, 3.42], [8.19, 8.67, 5.45], [6.42, 5.45, 8.53], [2.9, 0.21, 8.08], [9.97, 2.75, 0.55]]}}, "density": {"method": "The volume that VASP's r²SCAN gave after the learned potential's quench.", "known_error": "Against 31 measured amorphous metals it was 3% high on average, and its root-mean-square error in a change was 9%.", "g_per_cm3": 7.6}}